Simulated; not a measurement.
{"formula": "Co6CuP4", "space_group": "P-6m2", "property": "orbital make-up of the electronic states", "method": {"name": "r²SCAN, with Löwdin's projections of the states", "program": "our DFT code", "known_error": "In our tests on 61 crystals, our DFT code and VASP agreed within 0.05 eV on a centre and 1 point on a share nine times in ten, but another choice of orbitals often changes a share by 10 to 60% of itself, and typically moves a centre by 0.1 eV, or by 0.3 for an early metal's d and 0.7 for a metal's p."}, "notes": ["Our DFT code projects the states on free atoms' orbitals, made orthogonal by Löwdin's method, and our own script averages over energy, so counts and shares are approximate.", "A shell's centre is the mean energy of the middle 80% of its filled states, over all its element's atoms, and its marks are the means around their 10% and 90% points. Its count includes its share of the bonds, so a formally empty shell has one too.", "Energies are from the Fermi level, and states are counted down to −12 eV, or −17 for P 3p. A shell may have gaps between its marks, so its centre is a mean and needn't be a level. Weight in a distant band can pull a mark far out, and the centre too.", "Densities of states are of both spins, and are converged to about 5%, except beside narrow peaks and in dips. Those at the Fermi level are averaged over about 0.1 eV, so beside a steep edge they take in its tail.", "The rest of the states lies in shells that aren't named, such as most elements' outer s, or in no orbital, as between the atoms. Most metals' empty p shells aren't projected on, so their neighbours' counts and shares take in part of that weight.", "The remaining notes are on the crystal's structure and ground state.", "r²SCAN puts the magnetic metals Cr, Fe and Co too low in energy beside many of their compounds, so one that has been made can seem unstable, most of all where that element is among its competing phases.", "r²SCAN can give a metal moments that are too large, or that the real one lacks, and can choose the wrong order."], "values": {"filled_shells": {"Co 3d": {"electrons_per_atom": 8.0, "centre_eV": -2.37, "lower_mark_eV": -5.1, "upper_mark_eV": -0.9}, "Cu 3d": {"electrons_per_atom": 9.7, "centre_eV": -3.25, "lower_mark_eV": -4.7, "upper_mark_eV": -2.0}, "P 3p": {"electrons_per_atom": 3.7, "centre_eV": -5.71, "lower_mark_eV": -7.9, "upper_mark_eV": -2.6}}, "states_at_the_fermi_level_per_eV_per_atom": 0.22, "mean_states_per_eV_per_atom_in_ranges_from_the_fermi_level": {"−1.5 to 0 eV": 1.01, "−0.3 to 0 eV": 0.2, "0 to 0.3 eV": 0.5, "0 to 1.5 eV": 0.49}, "shares_at_the_fermi_level_percent": {"Co 3d": 74, "P 3p": 15, "Cu 3d": 2, "the rest": 8}, "states_at_the_fermi_level_per_eV_per_atom_of_its_element": {"Co 3d": 0.3, "Cu 3d": 0.06, "P 3p": 0.091}}, "structure": {"cell": {"a": 6.521, "c": 3.248}, "sites": [["Co", "3j", 0.536, 0.464, 0], ["Co", "3k", 0.1961, 0.8039, 0.5], ["Cu", "1a", 0, 0, 0], ["P", "1c", "1/3", "2/3", 0], ["P", "3k", 0.8175, 0.1825, 0.5]], "relaxed_in": "r²SCAN", "starting_structure": "a calculated one, made by putting other elements into a structure from the Materials Project or the Crystallography Open Database and relaxing it with the learned potential PET-OMat"}, "ground_state": {"method": "r²SCAN", "program": "our DFT code", "energy_above_hull_meV_per_atom": 19, "magnetic_order": "antiferromagnetic"}, "notes_on_the_results": {"notes": ["Within 1.5 eV of the Fermi level the density of states, per eV and atom and averaged over about 0.1 eV, is highest (2.53) at −1.45 eV. It stays above half of that from −2.03 to −1.07 eV, which reaches beyond those 1.5 eV. Within 1.5 eV of the Fermi level it is lowest (0.20) at −0.05 eV."]}, "run_times": {"this_property": ["Our DFT code, r²SCAN single point with density of states (22 atoms, 7×7×7 k-mesh, 12×12×12 k-mesh for the density of states, spin-polarised): 4.9 min on 16 vCPUs (AMD EPYC)."]}}